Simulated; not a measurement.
{"formula": "Sm2Ti2O5S2", "space_group": "I4/mmm", "property": "relaxed structure and ground state", "method": {"name": "BLYP", "program": "our DFT code", "in_general": "The crystal is relaxed with density functional theory in our DFT code, a plane-wave PAW code, using BLYP, a GGA functional, with spin. DFT starts from a learned potential's guess (PET-MAD or PET-OMat) where that lies near the starting structure, and from the starting structure too where the guess goes far. A few collinear magnetic orders are tried wherever a moment survives, and the relaxation keeps the starting symmetry unless such an order lowers it. All this is at 0 K, for perfectly ordered crystals, without zero-point energy, spin–orbit coupling, a Hubbard U or long-range dispersion forces.", "caveats": ["Sm's empty 4f level may really lie below the conduction band, and narrow the gap.", "Holding 4f in the core can leave false steps in formation energy against La and Lu, which keep it in the valence. We haven't measured them in BLYP. A frozen 4f shell overstates the lanthanides' contraction. In our r²SCAN tests against measured cells, insulators' volumes were typically 2% too large with Pr or Nd and 1 to 2% too small with Dy to Tm, against 0.5% too large with Y, La or Lu.", "Our PAW files hold the 4f electrons of Sm in the core, as those of a trivalent ion, so its 4f moments and levels are left out unless a method treats that shell by name."]}, "notes": ["Sm is calculated as trivalent, with its 4f electrons held in the core, so their moment and levels are left out. Its PAW file is pslibrary's, regenerated by Quantum ESPRESSO 7.5's atomic code with an added f projector that was set by agreement with VASP.", "Holding 4f in the core can leave false steps in formation energy against La and Lu, which keep it in the valence. We haven't measured them in BLYP. A frozen 4f shell overstates the lanthanides' contraction. In our r²SCAN tests against measured cells, insulators' volumes were typically 2% too large with Pr or Nd and 1 to 2% too small with Dy to Tm, against 0.5% too large with Y, La or Lu. Sm's empty 4f level may really lie below the conduction band, and narrow the gap."], "structure": {"cell": {"a": 3.866, "c": 23.753}, "sites": [["Sm", "4e", 0, 0, 0.3352], ["Ti", "4e", 0, 0, 0.0765], ["O", "2a", 0, 0, 0], ["O", "8g", 0, 0.5, 0.0964], ["S", "4e", 0, 0, 0.2033]], "relaxed_in": "BLYP", "starting_structure": "a measured one from the Crystallography Open Database", "before_relaxation": {"space_group": "I4/mmm", "cell": {"a": 3.819, "c": 22.964}, "sites": [["Sm", "4e", 0, 0, 0.3338], ["Ti", "4e", 0, 0, 0.0781], ["O", "2a", 0, 0, 0], ["O", "8g", 0, 0.5, 0.0975], ["S", "4e", 0, 0, 0.2037]]}}, "values": {"volume_Å3_per_atom": 16.14, "density_g_per_cm3": 5.06, "formation_energy_eV_per_atom": -2.988, "band_gap_eV": 0.79, "least_direct_gap_eV": 0.79, "magnetic_order_without_4f_moments": "none"}, "measured": ["Measured at an unlisted temperature: a = 3.819 Å and c = 22.964 Å (C. R. Acad. Sci. Paris, T. 1, Serie II 2, 93, 1999; COD 1009075). The relaxed volume is 6.0% larger. In the measured cell, the relaxed fractional coordinates put every atom within 0.04 Å of its measured place."], "notes_on_the_results": {"notes": ["Relaxed Sm₂Ti₂O₅S₂: space group I4/mmm, 11 atoms in the primitive cell, 16.14 Å³ per atom, 5.06 g/cm³", "Neighbours: Sm has 4 O at 2.52 Å and 5 S (4 at 2.88 and 1 at 3.13 Å). Ti has 5 O (1 at 1.82 and 4 at 1.99 Å) and 1 S at 3.01 Å. O1 has 2 Ti at 1.82 Å (180° apart). O2 has 2 Ti at 1.99 Å (152° apart) and 2 Sm at 2.52 Å. S has 5 Sm (4 at 2.88 and 1 at 3.13 Å) and 1 Ti at 3.01 Å. The shortest Sm–Ti distance is 3.45 Å, Ti–Ti 3.63 Å and Sm–Sm 3.87 Å.", "Formation energy: −2.988 eV per atom, from rhombohedral Sm (space group R-3m), hcp Ti (space group P6_3/mmc), O₂ molecules and orthorhombic S₈ (space group Fddd).", "Magnetism: no moments survive from a start with parallel spins. Sm's 4f moment is left out, since its 4f electrons are held in the core.", "Band gap (BLYP): 0.79 eV, direct, at Γ."]}, "run_times": {"this_calculation": ["Our DFT code, BLYP single point, 2 runs (11 atoms): 7 s (49 k-points, spin-polarised) and 8 s (200 k-points) on 4 vCPUs (Intel Xeon).", "Our DFT code, BLYP relaxation (11 atoms, 128 k-points, 7 steps): 34 s on 4 vCPUs (Intel Xeon).", "Our DFT code, BLYP single point with band energies, 2 runs (11 atoms, 128 k-points): 5 s (bands at 3 k-points) and 16 s (bands at 91 k-points) on 4 vCPUs (Intel Xeon).", "Together these used 4.7 vCPU-minutes."]}}